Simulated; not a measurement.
{"formula": "La2NiPt3Zn4", "space_group": "P-4m2", "property": "Bader charges", "method": {"name": "r²SCAN, with Bader's analysis of the density", "program": "our DFT code", "known_error": "In our tests on over 100 crystals, our DFT code's and VASP's mean charges of an element differed by 0.01 e in the median, and by about 0.3 e at most, in perchlorates, where our DFT code's match a calculation with all the electrons."}, "notes": ["Sites are numbered by element in the order of the structure's list, and are given only where an element's atoms differ by 0.05 e or more.", "A Bader charge is not an oxidation state: in a salt it's usually smaller, and in an alloy it also counts how the atoms share the space.", "Our own script averages the atoms' charges, and gives any maximum of the density on a bond between two like atoms of a non-metal or metalloid to those atoms.", "Electrons between the atoms, as in an electride, count as an atom's unless the density has a maximum there.", "The values leave out spin–orbit coupling."], "structure": {"cell": {"a": 4.158, "c": 10.838}, "sites": [["La", "2g", 0, 0.5, 0.2426], ["Ni", "1a", 0, 0, 0], ["Pt", "1b", 0.5, 0.5, 0], ["Pt", "2g", 0, 0.5, 0.6416], ["Zn", "1c", 0.5, 0.5, 0.5], ["Zn", "1d", 0, 0, 0.5], ["Zn", "2g", 0, 0.5, 0.8765]], "relaxed_in": "r²SCAN", "starting_structure": "a calculated one from the Alexandria database"}, "values": {"mean_charges_e": {"La": 1.65, "Ni": -0.24, "Pt": -1.32, "Zn": 0.23}, "charges_of_unlike_sites_e": {"Pt1": -1.14, "Pt2": -1.41, "Zn1": 0.34, "Zn2": 0.34, "Zn3": 0.12}, "mean_basin_volumes_Å3": {"La": 21.1, "Ni": 15.4, "Pt": 24.7, "Zn": 13.9}}, "ground_state": {"method": "r²SCAN", "program": "our DFT code", "energy_above_hull_meV_per_atom": 55, "magnetic_order": "none"}, "run_times": {"this_property": ["Our DFT code, r²SCAN single point with Bader charges (10 atoms, 486 k-points): 55 s on 4 vCPUs (Intel Xeon)."]}}